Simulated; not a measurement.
{"formula": "KIn3S5", "space_group": "C2/m", "property": "orbital make-up of the electronic states", "method": {"name": "r²SCAN, with Löwdin's projections of the states", "program": "our DFT code", "known_error": "In our tests on 61 crystals, our DFT code and VASP agreed within 0.05 eV on a centre and 1 point on a share nine times in ten, but another choice of orbitals often changes a share by 10 to 60% of itself, and typically moves a centre by 0.1 eV, or by 0.3 for an early metal's d and 0.7 for a metal's p."}, "notes": ["Our DFT code projects the states on free atoms' orbitals, made orthogonal by Löwdin's method, and our own script averages over energy, so counts and shares are approximate.", "A shell's centre is the mean energy of the middle 80% of its filled states, over all its element's atoms, and its marks are the means around their 10% and 90% points. Its count includes its share of the bonds, so a formally empty shell has one too.", "Energies are from the valence-band top, and states are counted down to −17 eV. A shell may have gaps between its marks, so its centre is a mean and needn't be a level. Weight in a distant band can pull a mark far out, and the centre too.", "The shares of the highest filled and the lowest empty state are means over any states that are degenerate with them. Those within 0.3 eV can differ, since a flatter band nearby can outweigh that state.", "The rest of the states lies in shells that aren't named, such as most elements' outer s, or in no orbital, as between the atoms. At the lowest empty state it is so large that the named shells are a poor description. Most metals' empty p shells aren't projected on, so their neighbours' counts and shares take in part of that weight.", "These states are calculated without spin–orbit coupling, which would split In 5p.", "The remaining notes are on the crystal's structure and ground state.", "The gap in r²SCAN is typically 20 to 30% too narrow, by our tests."], "values": {"filled_shells": {"K 3p": {"electrons_per_atom": 6.0, "centre_eV": -13.19, "lower_mark_eV": -13.3, "upper_mark_eV": -13.0}, "In 5s": {"electrons_per_atom": 0.9, "centre_eV": -5.6, "lower_mark_eV": -12.3, "upper_mark_eV": -3.2}, "In 5p": {"electrons_per_atom": 1.5, "centre_eV": null, "lower_mark_eV": null, "upper_mark_eV": -1.3}, "S 3p": {"electrons_per_atom": 4.7, "centre_eV": -1.84, "lower_mark_eV": -4.6, "upper_mark_eV": -0.4}}, "shares_within_0.3_eV_of_the_valence_band_top_percent": {"S 3p": 96, "In 5p": 1, "the rest": 3}, "shares_within_0.3_eV_of_the_conduction_band_bottom_percent": {"In 5s": 44, "S 3p": 25, "In 5p": 6, "the rest": 25}, "shares_of_the_highest_filled_state_percent": {"S 3p": 98, "the rest": 2}, "shares_of_the_lowest_empty_state_percent": {"In 5s": 42, "S 3p": 14, "In 5p": 3, "the rest": 41}}, "structure": {"cell": {"a": 20.631, "b": 3.86, "c": 12.977, "beta": 122.62}, "sites": [["K", "4i", 0.2449, 0, 0.3104], ["In", "2a", 0, 0, 0], ["In", "2c", 0, 0, 0.5], ["In", "4i", 0.3362, 0, 0.0966], ["In", "4i", 0.4538, 0, 0.6971], ["S", "4i", 0.0709, 0, 0.8881], ["S", "4i", 0.1163, 0, 0.4528], ["S", "4i", 0.2365, 0, 0.8689], ["S", "4i", 0.4107, 0, 0.8416], ["S", "4i", 0.4373, 0, 0.3438]], "relaxed_in": "r²SCAN", "starting_structure": "a calculated one from the Open Quantum Materials Database"}, "ground_state": {"method": "r²SCAN", "program": "our DFT code", "energy_above_hull_meV_per_atom": 0, "magnetic_order": "none"}, "notes_on_the_results": {"notes": ["Part of In 5p lies far down, among the s bands, which pull its lower mark down to −12.5 eV, and can pull its centre too, which comes out at −5.64 eV, so neither is given as a value.", "The highest energy at which K 3p holds most of the states is −13.02 eV, with no empty range between that and the next filled states."]}, "run_times": {"this_property": ["Our DFT code, r²SCAN single point with density of states (18 atoms, 7×7×7 k-mesh, 15×15×15 k-mesh for the density of states): 6.8 min on 16 vCPUs (Intel Xeon)."]}}